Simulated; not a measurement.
{"formula": "K4HgBi2", "space_group": "R-3m", "property": "band gap", "method": {"name": "HSE06, without phonons or spin–orbit coupling, but for the values that name the coupling", "program": "dft", "known_error": "In our tests on 56 compounds of Tl, Pb or Bi, HSE06 without spin–orbit coupling missed the measured gap by 0.5 eV on average, and was usually too wide."}, "notes": ["The change that spin–orbit coupling makes to the gap is from HSE06 made self-consistent with it.", "The gap with the coupling is the one to compare with measurement.", "In our tests on 16 gaps under 4 eV, HSE06 with the coupling was 0.2 eV narrower than measured on average, and it can be 1 eV narrower in an ionic crystal.", "Coordinates of k are in the reciprocal axes of the conventional cell.", "The remaining notes are on the crystal's structure and ground state.", "The ground state's two gaps alone don't show whether spin–orbit coupling has inverted the bands."], "caution": "Some of these results are doubtful; see the notes after them.", "structure": {"cell": {"a": 6.038, "c": 30.16}, "sites": [["K", "6c", 0, 0, 0.2081], ["K", "6c", 0, 0, 0.3833], ["Hg", "3a", 0, 0, 0], ["Bi", "6c", 0, 0, 0.0907]], "relaxed_in": "r²SCAN+rVV10", "starting_structure": "a calculated one from the Open Quantum Materials Database"}, "values": {"band_gap_eV": 0.96, "gap_type": "indirect, but nearly direct", "valence_top_at": "zone-boundary point k = (0, 0.5, 1)", "conduction_bottom_at": "Γ", "least_direct_gap_eV": 0.99, "least_direct_gap_at": "Γ", "band_gap_with_spin_orbit_eV": 0.51, "gap_type_with_spin_orbit": "direct, or nearly so", "least_direct_gap_with_spin_orbit_eV": 0.51}, "ground_state": {"method": "r²SCAN+rVV10", "program": "dft", "energy_above_hull_meV_per_atom": 14, "band_gap_eV": 0.74, "band_gap_with_spin_orbit_eV": 0.35, "magnetic_order": "none"}, "notes_on_the_results": {"notes": ["In so narrow a gap the coupling may have inverted the bands, which this calculation doesn't check.", "The remaining notes are on the crystal's structure and ground state.", "The crystal lies 14 meV per atom above another structure of this formula, one built by analogy with a form of K₄ZnBi₂, in space group C222_1."]}, "run_times": {"this_property": ["HSE06 single point with band energies, 3 runs (7 atoms): from 22 s (32 k-points, bands at 1 k-point) to 31 s (49 k-points, bands at 4 k-points) on 16 vCPUs (Intel Xeon), summing to 76 s.", "HSE06+SOC single point (7 atoms, 32 k-points): 40 s on 16 vCPUs (AMD EPYC).", "Together these used 31 vCPU-minutes."]}}